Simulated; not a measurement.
{"formula": "ScAl3", "space_group": "I4/mmm", "property": "electric field gradients and quadrupole couplings", "method": {"name": "r²SCAN", "program": "dft", "known_error": "In our tests on 74 crystals, 83 quadrupole couplings of various elements lay typically 10% from the measured ones, and within 25% four times in five, though small ones can be far off."}, "notes": ["The gradients are for atoms at rest. Vzz is the tensor's principal value of largest size. A coupling is the size of eQVzz/h, for the isotope's tabulated quadrupole moment Q (Stone, IAEA, INDC(NDS)-0833, 2021). A site's number counts its element's sites in the structure's order."], "caution": "Some of these results are doubtful; see the notes after them.", "structure": {"cell": {"a": 4.024, "c": 17.122}, "sites": [["Sc", "4e", 0, 0, 0.1191], ["Al", "4c", 0, 0.5, 0], ["Al", "4d", 0, 0.5, 0.25], ["Al", "4e", 0, 0, 0.3743]], "relaxed_in": "r²SCAN", "starting_structure": "a calculated one from the Alexandria database"}, "values": {"sites": {"Sc": {"Vzz_1e21_V_per_m2": -0.67, "asymmetry": 0.0, "isotope": "45Sc", "quadrupole_coupling_size_MHz": 3.55, "highest_NQR_line_MHz": 0.761}, "Al1": {"Vzz_1e21_V_per_m2": 1.94, "asymmetry": 0.36, "Vzz_axis": "at right angles to c", "isotope": "27Al", "quadrupole_coupling_size_MHz": 6.89, "highest_NQR_line_MHz": 2.02}, "Al2": {"Vzz_1e21_V_per_m2": -0.93, "asymmetry": 0.0, "Vzz_axis": "along c", "isotope": "27Al", "quadrupole_coupling_size_MHz": 3.3, "highest_NQR_line_MHz": 0.991}, "Al3": {"Vzz_1e21_V_per_m2": 2.25, "asymmetry": 0.0, "Vzz_axis": "along c", "isotope": "27Al", "quadrupole_coupling_size_MHz": 7.99, "highest_NQR_line_MHz": 2.4}}}, "ground_state": {"method": "r²SCAN", "program": "dft", "energy_above_hull_meV_per_atom": 53, "magnetic_order": "none"}, "notes_on_the_results": {"notes": ["By Löwdin's projections, Al1's p orbital along the axis of Vzz holds 0.65 electrons, and the two across it 0.80 each on average; Al2's p orbital along the axis of Vzz holds 0.83 electrons, and the two across it 0.72 each on average; Al3's p orbital along the axis of Vzz holds 0.61 electrons, and the two across it 0.77 each on average. These counts move charge from anions to cations, so they compare only between sites with like neighbours, and to about 0.03 electron. In our tests an imbalance of under 0.2 electron followed the gradient poorly.", "At Sc, a coarser mesh of k-points may change the gradient by up to a quarter, or by 0.04 × 10²¹ V/m² where it is small.", "The remaining notes are on the crystal's structure and ground state.", "The crystal lies 53 meV per atom above another structure of this formula, one from the Materials Project in space group Pm-3m."]}, "run_times": {"this_property": ["r²SCAN single point with electric field gradients (8 atoms, 3,087 k-points): 6 s on 16 vCPUs (AMD EPYC).", "r²SCAN single point with electric field gradients (8 atoms, 1,600 k-points): 6 s on 4 vCPUs (AMD EPYC).", "r²SCAN single point (8 atoms, 576 k-points): 5 s on 4 vCPUs (AMD EPYC).", "Together these used 2.3 vCPU-minutes."]}}